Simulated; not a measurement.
{"formula": "Rh4SiB", "space_group": "C2/c", "property": "Bader charges", "method": {"name": "r²SCAN, with Bader's analysis of the density", "program": "our DFT code", "known_error": "In our tests on over 100 crystals, our DFT code's and VASP's mean charges of an element differed by 0.01 e in the median, and by about 0.3 e at most, in perchlorates, where our DFT code's match a calculation with all the electrons."}, "notes": ["A Bader charge is not an oxidation state: in a salt it's usually smaller, and in an alloy it also counts how the atoms share the space.", "Our own script averages the atoms' charges, and gives any maximum of the density on a bond between two like atoms of a non-metal or metalloid to those atoms.", "Electrons between the atoms, as in an electride, count as an atom's unless the density has a maximum there."], "values": {"mean_charges_e": {"Rh": -0.35, "Si": 1.23, "B": 0.17}, "mean_basin_volumes_Å3": {"Rh": 16.0, "Si": 8.4, "B": 6.6}}, "structure": {"cell": {"a": 6.98, "b": 10.973, "c": 5.323, "beta": 129.28}, "sites": [["Rh", "8f", 0.1795, 0.2326, 0.1988], ["Rh", "8f", 0.2441, 0.02, 0.738], ["Si", "4e", 0, 0.6279, 0.25], ["B", "4e", 0, 0.0927, 0.25]], "relaxed_in": "r²SCAN", "starting_structure": "a calculated one from the Alexandria database"}, "ground_state": {"method": "r²SCAN", "program": "our DFT code", "energy_above_hull_meV_per_atom": 42, "magnetic_order": "none"}, "run_times": {"this_property": ["Our DFT code, r²SCAN single point with Bader charges (12 atoms, 588 k-points): 13 s on 16 vCPUs (AMD EPYC)."]}}